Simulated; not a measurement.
{"formula": "SrGaF5", "space_group": "P2_12_12_1", "property": "spin–orbit splittings at the band edges", "method": {"name": "r²SCAN with spin–orbit coupling", "program": "dft", "known_error": "In our tests on 11 semiconductors with no atom heavier than tellurium, r²SCAN's split-off energies were typically 5% under the measured ones (in Carrier and Wei, arXiv:cond-mat/0403409), while its gaps are usually too narrow, and its spin splittings have had only one test against measurement (Sakano et al., arXiv:1205.3005)."}, "notes": ["The bands, and so the gap, were made self-consistent with spin–orbit coupling, with no atom moved.", "Coordinates of k are in the reciprocal axes of the conventional cell.", "The remaining notes are on the crystal's structure and ground state.", "The gap of a halide in r²SCAN is typically 25 to 35% too narrow, by our tests."], "values": {"r²SCAN_gap_without_the_coupling_eV": 6.93, "r²SCAN_gap_with_the_coupling_eV": 6.93, "valence_top_at": "near k = (0.08, 0, 0)", "conduction_bottom_at": "Γ", "valence_spin_splitting_meV": 1, "conduction_spin_splitting_meV": 0, "conduction_spin_splitting_coefficient_α_eV_Å": "under 0.05"}, "structure": {"cell": {"a": 4.999, "b": 5.457, "c": 13.466}, "sites": [["Sr", "4a", 0.2445, 0.1486, 0.1571], ["Ga", "4a", 0.1881, 0.1407, 0.4101], ["F", "4a", 0.0363, 0.8708, 0.4707], ["F", "4a", 0.061, 0.8555, 0.018], ["F", "4a", 0.0707, 0.64, 0.1921], ["F", "4a", 0.099, 0.0503, 0.8263], ["F", "4a", 0.1705, 0.5786, 0.8547]], "relaxed_in": "r²SCAN", "starting_structure": "a guess, made by putting other elements into another crystal's structure, and relaxing or resizing it with learned potentials"}, "ground_state": {"method": "r²SCAN", "program": "dft", "energy_above_hull_meV_per_atom": 16, "magnetic_order": "none"}, "notes_on_the_results": {"notes": ["Without the coupling, neither edge is a threefold level that lies clear of the other bands, so no split-off energy is given.", "Spins at the valence edge: the band's two branches lie 1.1 meV apart. The edge lies 0.105 Å⁻¹ from Γ, where time reversal makes them meet, and 11 meV higher than the band there. That is more than the splitting, so the edge has been moved by something else, and no linear coefficient describes it.", "Spins at the conduction edge: the band's two branches lie within 1 meV of each other. Near Γ they have no splitting that is linear in k, or one with a coefficient under 0.05 eV Å.", "The remaining notes are on the crystal's structure and ground state.", "The crystal lies 16 meV per atom above another structure of this formula, one built by analogy with a form of SrAlF₅, in space group P2_1/c."]}, "run_times": {"this_property": ["r²SCAN+SOC single point with band energies (28 atoms, 36 k-points, with a search for the band edges over many further k-points): 2.1 min on 16 vCPUs (AMD EPYC)."]}}